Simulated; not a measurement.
{"material": "amorphous SiO₂/largely crystalline HfO₂ with an oxide layer of 50% Ca and 50% Sc", "family": "dipole layers between amorphous silica and largely crystalline hafnia", "design": {"dopant": "Sc", "codopant": "Ca", "share": 50}, "added_cations_1e14_per_cm2": {"Ca": 3.63, "Sc": 3.63}, "method": "Learned potentials made this structure. NEP89 quenched the two films, and PET-MAD relaxed them, and then, with every mass set to 25 u, melted the middle of the stack at 5000 K, held it at 3200 K for 4.5 ps, cooled it to 1400 K in 9 ps and then to 100 K, and relaxed it. r²SCAN at 500 eV (PAW, Γ point, dipole correction) then relaxed it for up to 12 steps, towards 0.12 eV/Å. Atoms tagged 0 stayed where the potentials put them, and those tagged 2 moved as one body. The undoped stacks' and crystalline oxides' values were calculated beforehand in the DFT code, with the same PAW files. A threshold shift is the vacuum step of a blank, which is the same stack with a layer of HfO₂, less this stack's.", "check_against_measurements": "This method missed its check: for six elements, differences between mean shifts were 0.32 V off, where 0.25 was allowed and predicting no change gives 0.44. That supports a large change's direction, and not its size. The other quantities are unchecked. No measured shift was compared for Ca. Measured with Sc alone, in other stacks: −0.05 V for a whole film of its oxide, with fixed charge taken out (Adachi et al., ECS Transactions 11(4), 157, 2007).", "limits": "There is no silicon channel, gate metal or fixed charge, and the layer was put at the interface by hand. The potentials have no explicit long-range electrostatics. PET-MAD's energies favour large dipoles more than r²SCAN's do, so it probably exaggerates differences between layers. The slab's free faces can set its gap. The melt's height is fixed by an assumed volume for each oxide, which the added thickness mostly repeats.", "note": "This is one small glass. Its step scatters from glass to glass by 0.6 to 1.2 V, depending on the layer, so only the mean of many is a prediction. A state's shares are as the DFT code divides it among the atoms, and another division would give other shares.", "zero_of_the_shifts": "The blank only adds HfO₂ to HfO₂, which should shift nothing, yet its vacuum step lies 0.26 ± 0.05 V from that of the stack with no layer, for an unknown cause. So the zero of these shifts is unsure by about that much, and those from the blank were mostly more negative than the measured ones.", "threshold_shift_of_all_cells_V": {"mean": -0.496, "standard_error": 0.076, "cells": 128, "mean_from_the_stack_with_no_layer": -0.231}, "r2SCAN": {"vacuum_step_hafnia_less_silica_eV": -0.71, "slab_gap_eV": 4.249, "highest_filled_state_shares": {"Si": 0.0, "O": 0.95, "Hf": 0.02, "Sc": 0.02, "Ca": 0.01}, "lowest_empty_state_shares": {"Si": 0.0, "O": 0.4, "Hf": 0.6, "Sc": 0.0, "Ca": 0.0}, "threshold_shift_V": -0.709, "largest_force_left_eV_per_angstrom": 0.283, "dopants": {"Ca": {"effective_coordination_number": 4.84, "oxygen_bond_angstrom": 2.353, "share_of_its_oxygens_on_Si": 0.65, "share_of_its_oxygens_on_Hf": 0.29}, "Sc": {"effective_coordination_number": 4.77, "oxygen_bond_angstrom": 2.068, "share_of_its_oxygens_on_Si": 0.53, "share_of_its_oxygens_on_Hf": 0.47}}, "Si_O_Si_bridges": 42, "oxygens_on_one_Si": 12, "O_O_bonds": 0}, "structure_from_the_learned_potentials": {"cell_angstrom": [10.5, 10.5, 29.0], "elements": "Si O O Si Si Si Si O O Si Si O Si O O O O O O Si O O Si O O O O Si O Si O Si O O O O O O Si O O O Si O Si O Si Si O Si O Si Si O O Si O O O O O O O Si O Si O O O O O O O O O Hf Hf Hf O O O Hf O Hf O Hf O Hf Hf Hf O O O Hf O O Hf Hf O O Hf Hf O O O Hf O O Hf O O Hf O O O O O Hf Hf O O Hf O O Hf O O Hf Hf O O O O O O O O O O O Hf O O O Sc O O O O Ca Sc O O O O Ca Sc O Ca Ca O Sc", "tags": "000110000011010101110110011001011111011101001111100011011110010010101010121212222212222122112112112121211122111211212122112212222111211211211122111111111111111111", "positions_angstrom": [[0.76, 0.581, 6.086], [4.452, 4.374, 8.252], [8.65, 3.185, 6.975], [0.925, 0.77, 14.89], [9.588, 4.358, 10.774], [4.683, 7.5, 6.785], [5.706, 1.906, 6.178], [0.191, 9.733, 6.792], [2.17, 0.05, 5.433], [8.631, 1.666, 6.386], [6.237, 6.661, 10.831], [4.638, 7.066, 10.59], [9.533, 9.768, 7.935], [8.435, 1.908, 13.112], [4.379, 6.017, 6.172], [1.877, 6.166, 12.511], [1.183, 1.844, 7.011], [1.507, 0.09, 11.433], [9.865, 3.961, 14.038], [8.203, 0.279, 12.824], [5.341, 3.475, 5.914], [5.63, 10.481, 9.858], [6.566, 3.792, 11.815], [3.704, 10.429, 7.688], [3.813, 7.754, 8.141], [0.445, 1.55, 13.483], [10.247, 5.784, 11.122], [9.352, 4.511, 7.578], [2.787, 3.875, 6.275], [3.664, 8.154, 14.21], [4.206, 8.718, 5.795], [9.878, 2.694, 13.06], [10.287, 9.888, 9.386], [6.094, 3.855, 13.33], [8.189, 9.942, 14.166], [6.716, 0.087, 12.207], [7.197, 1.58, 5.635], [8.134, 4.086, 11.423], [3.559, 3.459, 9.379], [5.837, 5.059, 11.081], [8.646, 0.603, 7.628], [3.412, 3.954, 10.906], [1.56, 3.396, 7.222], [2.054, 3.38, 8.768], [3.439, 7.653, 9.694], [0.43, 1.729, 16.062], [1.038, 6.754, 11.262], [2.97, 9.847, 11.657], [3.212, 9.176, 10.214], [7.62, 7.162, 7.934], [9.89, 1.242, 5.392], [4.726, 0.668, 8.718], [5.628, 0.808, 11.284], [3.888, 1.839, 9.524], [8.622, 8.436, 7.931], [0.114, 9.768, 10.968], [7.091, 6.815, 9.436], [4.093, 0.551, 11.914], [6.059, 2.363, 11.143], [9.582, 4.357, 9.175], [0.354, 4.46, 6.943], [0.416, 8.245, 11.402], [4.675, 0.869, 5.458], [4.265, 4.461, 6.627], [9.35, 10.371, 11.756], [3.661, 10.243, 6.063], [2.071, 6.81, 9.979], [8.454, 5.859, 7.35], [4.799, 9.175, 14.748], [5.608, 1.663, 7.795], [10.448, 3.157, 11.561], [6.298, 7.531, 7.047], [1.793, 5.232, 16.086], [6.61, 1.56, 23.605], [7.901, 8.233, 19.27], [5.172, 1.559, 22.08], [5.961, 1.59, 17.778], [10.428, 5.054, 22.075], [6.285, 10.308, 21.793], [9.055, 5.053, 23.544], [3.759, 6.814, 21.6], [10.422, 1.559, 22.076], [10.114, 3.411, 17.898], [5.17, 8.56, 22.085], [3.757, 10.312, 21.597], [7.758, 10.308, 23.177], [9.017, 3.299, 21.592], [3.786, 6.896, 19.514], [7.76, 6.807, 23.178], [7.761, 3.304, 23.175], [2.306, 0.141, 17.531], [2.589, 8.411, 19.182], [3.799, 8.564, 23.557], [1.064, 4.875, 17.873], [4.969, 5.023, 19.995], [9.011, 6.809, 21.593], [3.402, 10.254, 19.351], [8.942, 10.123, 19.494], [1.358, 8.559, 23.604], [4.808, 1.529, 19.782], [2.508, 6.809, 23.182], [8.915, 3.502, 19.456], [6.294, 3.307, 21.784], [7.481, 1.521, 16.377], [4.781, 1.668, 16.096], [3.462, 3.174, 19.481], [1.044, 3.307, 21.784], [6.616, 5.055, 23.605], [0.843, 1.483, 18.054], [7.179, 0.106, 18.702], [4.306, 6.721, 13.857], [2.51, 3.307, 23.179], [2.157, 3.117, 17.848], [10.278, 8.614, 20.019], [1.037, 6.809, 21.791], [5.025, 8.631, 19.986], [1.035, 10.31, 21.791], [9.392, 6.878, 19.42], [2.506, 10.31, 23.181], [9.051, 8.559, 23.548], [0.086, 6.836, 17.729], [6.279, 8.696, 18.18], [3.801, 1.559, 23.554], [3.766, 3.305, 21.596], [6.167, 4.914, 18.205], [6.286, 6.81, 21.794], [1.364, 5.056, 23.605], [10.422, 8.56, 22.077], [5.177, 5.056, 22.081], [2.577, 8.179, 15.446], [2.212, 1.444, 19.728], [10.33, 5.066, 19.942], [9.007, 10.31, 21.591], [5.269, 6.857, 18.052], [7.154, 3.029, 18.734], [6.611, 8.558, 23.608], [0.188, 9.819, 15.204], [2.543, 5.281, 19.167], [1.358, 1.562, 23.606], [8.011, 5.416, 18.926], [0.717, 8.028, 16.048], [4.838, 10.141, 17.796], [3.804, 5.058, 23.55], [9.051, 1.554, 23.55], [3.823, 5.258, 12.513], [2.825, 4.034, 13.709], [2.489, 0.691, 14.558], [6.85, 7.356, 12.093], [2.972, 8.79, 12.844], [6.746, 8.084, 14.215], [3.763, 0.03, 15.984], [9.881, 1.56, 19.809], [6.219, 4.703, 16.278], [9.902, 10.33, 17.77], [7.344, 8.769, 16.486], [7.52, 3.421, 15.055], [8.517, 10.38, 16.156], [0.033, 6.901, 14.726], [2.427, 2.289, 12.328], [3.92, 3.774, 15.818], [4.748, 3.4, 17.979], [1.032, 5.224, 14.251]]}, "structure_after_r2SCAN": {"cell_angstrom": [10.5, 10.5, 29.0], "elements": "Si O O Si Si Si Si O O Si Si O Si O O O O O O Si O O Si O O O O Si O Si O Si O O O O O O Si O O O Si O Si O Si Si O Si O Si Si O O Si O O O O O O O Si O Si O O O O O O O O O Hf Hf Hf O O O Hf O Hf O Hf O Hf Hf Hf O O O Hf O O Hf Hf O O Hf Hf O O O Hf O O Hf O O Hf O O O O O Hf Hf O O Hf O O Hf O O Hf Hf O O O O O O O O O O O Hf O O O Sc O O O O Ca Sc O O O O Ca Sc O Ca Ca O Sc", "tags": "000110000011010101110110011001011111011101001111100011011110010010101010121212222212222122112112112121211122111211212122112212222111211211211122111111111111111111", "positions_angstrom": [[0.76, 0.581, 6.086], [4.452, 4.374, 8.252], [8.65, 3.185, 6.975], [1.274, 0.877, 14.759], [9.641, 4.43, 10.761], [4.683, 7.5, 6.785], [5.706, 1.906, 6.178], [0.191, 9.733, 6.792], [2.17, 0.05, 5.433], [8.631, 1.666, 6.386], [6.278, 6.733, 10.849], [4.638, 7.042, 10.59], [9.533, 9.768, 7.935], [8.652, 2.03, 13.074], [4.379, 6.017, 6.172], [1.969, 6.257, 12.397], [1.183, 1.844, 7.011], [1.666, 0.116, 11.36], [10.152, 4.02, 13.931], [8.396, 0.42, 12.753], [5.341, 3.475, 5.914], [5.745, 10.57, 9.822], [6.664, 3.858, 11.898], [3.704, 10.429, 7.688], [3.813, 7.754, 8.141], [0.692, 1.606, 13.352], [10.284, 5.874, 11.065], [9.352, 4.511, 7.578], [2.787, 3.875, 6.275], [3.968, 8.253, 14.132], [4.206, 8.718, 5.795], [10.122, 2.744, 12.961], [10.365, 9.893, 9.336], [6.272, 3.838, 13.436], [8.48, 10.045, 14.058], [6.909, 0.226, 12.149], [7.197, 1.58, 5.635], [8.207, 4.206, 11.47], [3.563, 3.458, 9.36], [5.899, 5.152, 11.24], [8.646, 0.603, 7.628], [3.482, 4.011, 10.859], [1.56, 3.396, 7.222], [2.054, 3.38, 8.768], [3.473, 7.713, 9.69], [0.902, 1.963, 15.862], [1.049, 6.861, 11.221], [3.14, 9.918, 11.615], [3.394, 9.259, 10.162], [7.62, 7.162, 7.934], [9.89, 1.242, 5.392], [4.726, 0.668, 8.718], [5.782, 0.898, 11.246], [3.892, 1.842, 9.524], [8.622, 8.436, 7.931], [0.242, 9.856, 10.914], [7.082, 6.803, 9.424], [4.267, 0.61, 11.877], [6.13, 2.483, 11.144], [9.582, 4.357, 9.175], [0.354, 4.46, 6.943], [0.444, 8.341, 11.422], [4.675, 0.869, 5.458], [4.265, 4.461, 6.627], [9.505, 10.567, 11.634], [3.661, 10.243, 6.063], [2.063, 6.948, 9.927], [8.454, 5.859, 7.35], [5.147, 9.263, 14.596], [5.608, 1.663, 7.795], [10.556, 3.234, 11.45], [6.298, 7.531, 7.047], [1.945, 5.867, 15.941], [7.089, 1.947, 23.39], [8.305, 8.626, 19.157], [5.651, 1.946, 21.865], [6.4, 1.911, 17.532], [10.906, 5.441, 21.86], [6.763, 10.695, 21.578], [9.534, 5.44, 23.329], [4.237, 7.201, 21.385], [10.901, 1.946, 21.862], [10.503, 3.787, 17.658], [5.648, 8.947, 21.87], [4.235, 10.699, 21.382], [8.236, 10.694, 22.963], [9.495, 3.686, 21.377], [4.23, 7.278, 19.31], [8.239, 7.194, 22.963], [8.239, 3.691, 22.961], [2.802, 0.552, 17.34], [3.051, 8.802, 19.004], [4.278, 8.951, 23.342], [1.446, 5.257, 17.769], [5.414, 5.362, 19.769], [9.489, 7.196, 21.378], [3.866, 10.644, 19.142], [9.389, 10.504, 19.304], [1.837, 8.946, 23.39], [5.284, 1.92, 19.52], [2.986, 7.196, 22.967], [9.341, 3.859, 19.242], [6.772, 3.694, 21.569], [7.92, 1.771, 16.155], [5.217, 1.95, 15.832], [3.944, 3.582, 19.227], [1.522, 3.694, 21.57], [7.094, 5.442, 23.39], [1.297, 1.855, 17.861], [7.632, 0.444, 18.45], [4.474, 6.754, 13.801], [2.988, 3.694, 22.964], [2.541, 3.545, 17.678], [10.714, 8.988, 19.805], [1.515, 7.196, 21.577], [5.486, 9.008, 19.782], [1.513, 10.697, 21.576], [9.761, 7.262, 19.263], [2.984, 10.697, 22.966], [9.53, 8.946, 23.333], [0.342, 7.174, 17.549], [6.715, 9.037, 18.019], [4.279, 1.946, 23.339], [4.244, 3.692, 21.381], [6.619, 5.273, 17.991], [6.764, 7.197, 21.579], [1.842, 5.443, 23.39], [10.9, 8.946, 21.862], [5.655, 5.443, 21.866], [2.881, 8.389, 15.331], [2.691, 1.84, 19.525], [10.788, 5.433, 19.71], [9.485, 10.696, 21.376], [5.702, 7.206, 17.85], [7.602, 3.373, 18.467], [7.09, 8.945, 23.393], [0.52, 9.962, 15.118], [2.99, 5.684, 18.976], [1.837, 1.949, 23.391], [8.4, 5.76, 18.842], [0.999, 7.991, 15.771], [5.293, 10.474, 17.561], [4.283, 5.445, 23.335], [9.529, 1.941, 23.336], [3.874, 5.454, 12.331], [3.028, 4.205, 13.641], [2.821, 0.801, 14.328], [6.91, 7.527, 12.033], [3.226, 8.817, 12.749], [7.128, 8.163, 14.206], [4.188, 0.299, 15.776], [10.351, 1.955, 19.623], [6.845, 5.15, 16.057], [10.333, 10.763, 17.613], [7.824, 8.962, 16.366], [8.034, 3.66, 14.951], [8.946, 10.6, 16.02], [0.168, 7.01, 14.402], [2.731, 2.353, 12.389], [4.782, 4.157, 15.299], [5.187, 3.79, 17.656], [1.247, 5.325, 14.152]]}, "run_times": ["melt and quench of 2 cells with the learned potential PET-MAD, 64 runs (162 atoms): 2,606 to 8,072 s each on 4 vCPUs (AMD EPYC, Intel Xeon).", "r²SCAN relaxation, 128 runs (162 atoms): 84 to 991 s each on 16 vCPUs (AMD EPYC, Intel Xeon).", "HSE06 single point, 4 runs (162 atoms): 425 to 813 s each on 16 vCPUs (AMD EPYC, Intel Xeon)."]}